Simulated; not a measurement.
{"formula": "SrAu2F8", "space_group": "I422", "property": "effective masses", "method": {"name": "r²SCAN without spin–orbit coupling or phonons, as the bare bands' conductivity masses, averaged over each edge's carriers at 300 K", "program": "The DFT code and BoltzTraP2 26.3.1"}, "notes": ["A carrier's mass is the harmonic mean over directions.", "The distance to the next band is the least at one k-point, among the states within 0.1 eV of the edge.", "Spin–orbit coupling on its heavy atoms can change the masses markedly.", "Coordinates of k are in the reciprocal axes of the conventional cell.", "The remaining notes are on the crystal's structure and ground state.", "In our tests on compounds of Rh, Ir, Pd, Pt or Au with oxygen or a halogen, the gap in r²SCAN was typically 30 to 50% narrower than HSE06's, which may itself be too wide."], "caution": "Some of these results are doubtful; see the notes after them.", "structure": {"cell": {"a": 5.729, "c": 11.086}, "sites": [["Sr", "2a", 0, 0, 0], ["Au", "4d", 0, 0.5, 0.25], ["F", "16k", 0.164, 0.3244, 0.8726]], "relaxed_in": "r²SCAN", "starting_structure": "a calculated one, made by putting other elements into a structure from the Materials Project or the Crystallography Open Database and relaxing it with the learned potential PET-OMat"}, "values": {"electron_mass_mₑ": 3.5, "electron_masses_by_direction_mₑ": {"in the ab plane": 6.1, "along c": 1.9}, "electron_density_of_states_mass_mₑ": 5.8, "effective_density_of_conduction_states_at_300_K_per_cm3": 3.5e+20, "conduction_bottom_at": "zone-boundary point k = (0.5, 0.5, 0)", "distance_to_the_next_conduction_band_eV": 0.12, "hole_mass_mₑ": 4.1, "hole_masses_by_direction_mₑ": {"in the ab plane": 3.5, "along c": 6.2}, "hole_density_of_states_mass_mₑ": 6.6, "effective_density_of_valence_states_at_300_K_per_cm3": 4.3e+20, "valence_top_at": "zone-boundary point k = (0, 0, 1)", "distance_to_the_next_valence_band_eV": 0.0}, "ground_state": {"method": "r²SCAN", "program": "dft", "energy_above_hull_meV_per_atom": 7, "magnetic_order": "none"}, "notes_on_the_results": {"notes": ["The remaining notes are on the crystal's structure and ground state.", "The crystal lies 7 meV per atom above another structure of this formula, one built by analogy with a form of BaAu₂F₈, in space group I-4."], "on_the_method": {"known_error": "We have no test on bands as narrow as its electrons' and holes', whose masses depend strongly on the functional, and whose real carriers often hop as small polarons."}}, "run_times": {"this_property": ["r²SCAN single point with band energies (11 atoms, 75 k-points, bands at 38 k-points): 17 s on 4 vCPUs (AMD EPYC).", "r²SCAN single point with band energies, 4 runs (11 atoms, 75 k-points): from 12 s (bands at 123 k-points) to 22 s (bands at 320 k-points) on 16 vCPUs (AMD EPYC), summing to 71 s.", "BoltzTraP2, band interpolation and Boltzmann transport (11 atoms, 6 bands, 333 irreducible k-points): 6 s on 4 vCPUs (AMD EPYC).", "Together these used 20 vCPU-minutes."]}}